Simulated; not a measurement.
{"formula": "KMgAs", "space_group": "P4/nmm", "property": "effective masses", "method": {"name": "r²SCAN+rVV10 without spin–orbit coupling or phonons, as the bare bands' conductivity masses, averaged over each edge's carriers at 300 K", "program": "The DFT code and BoltzTraP2 26.3.1", "known_error": "In our tests against HSE06 with spin–orbit coupling, r²SCAN's mean masses were 8% off for the electrons of 12 semiconductors and 13% off for the holes of nine, which were mostly too light."}, "notes": ["A carrier's mass is the harmonic mean over directions.", "The distance to the next band is the least at one k-point, among the states within 0.1 eV of the edge.", "Spin–orbit coupling splits a degenerate valence top, and can make the holes' density-of-states mass lighter.", "The remaining notes are on the crystal's structure and ground state.", "The gap in r²SCAN+rVV10 is typically 20 to 30% too narrow, by our tests."], "structure": {"origin_choice": 2, "cell": {"a": 4.531, "c": 7.699}, "sites": [["K", "2c", 0.25, 0.25, 0.3595], ["Mg", "2a", 0.75, 0.25, 0], ["As", "2c", 0.25, 0.25, 0.8081]], "relaxed_in": "r²SCAN+rVV10", "starting_structure": "a calculated one from the Materials Project"}, "values": {"electron_mass_mₑ": 0.19, "electron_masses_by_direction_mₑ": {"in the ab plane": 0.18, "along c": 0.2}, "electron_density_of_states_mass_mₑ": 0.18, "effective_density_of_conduction_states_at_300_K_per_cm3": 1.9e+18, "conduction_bottom_at": "Γ", "distance_to_the_next_conduction_band_eV": 0.52, "hole_mass_mₑ": 0.81, "hole_masses_by_direction_mₑ": {"in the ab plane": 0.55, "along c": 15}, "hole_density_of_states_mass_mₑ": 3.1, "effective_density_of_valence_states_at_300_K_per_cm3": 1.3e+20, "valence_top_at": "Z", "distance_to_the_next_valence_band_eV": 0.0}, "ground_state": {"method": "r²SCAN+rVV10", "program": "dft", "energy_above_hull_meV_per_atom": 0, "magnetic_order": "none"}, "notes_on_the_results": {"notes": ["Two bands meet at the valence top."]}, "run_times": {"this_property": ["r²SCAN+rVV10 single point with band energies, 2 runs (6 atoms, 75 k-points): 5 s (bands at 1 k-point) and 8 s (bands at 50 k-points) on 4 vCPUs (AMD EPYC).", "r²SCAN+rVV10 single point with band energies, 5 runs (6 atoms, 75 k-points): from 6 s (bands at 250 k-points) to 7 s (bands at 320 k-points) on 16 vCPUs (AMD EPYC), summing to 34 s.", "BoltzTraP2, band interpolation and Boltzmann transport (6 atoms, 4 bands, 701 irreducible k-points): 29 s on 4 vCPUs (AMD EPYC).", "Together these used 12 vCPU-minutes."]}}